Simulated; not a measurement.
{"formula": "PdTe2", "space_group": "Pnnm", "property": "electric field gradients and quadrupole couplings", "method": {"name": "r²SCAN+rVV10", "program": "our DFT code", "known_error": "In our tests on 74 crystals, 83 quadrupole couplings of various elements lay typically 10% from the measured ones, and within 25% four times in five, though small ones can be far off."}, "notes": ["The gradients are for atoms at rest. Vzz is the tensor's principal value of largest size. A coupling is the size of eQVzz/h, for the isotope's tabulated quadrupole moment Q (Stone, IAEA, INDC(NDS)-0833, 2021).", "Spin–orbit coupling is left out, which can move the gradients at and beside Te. In our tests it moved some heavy elements' by next to nothing, and Bi's in Bi₂Se₃ by over half.", "The gradient at Pd is what is left of large parts that cancel. In our repeats of gradients over 0.3 × 10²¹ V/m² that passed our other checks, our DFT code's and VASP's sizes differed by over a quarter at 3 of 36 sites of Pd and 12 of 55 of Pt."], "caution": "Some of these results are doubtful; see the notes after them.", "values": {"sites": {"Pd": {"Vzz_1e21_V_per_m2": 1.51, "asymmetry": 0.36, "Vzz_axis": "towards a neighbouring Te", "isotope": "105Pd", "quadrupole_coupling_size_MHz": 24.0, "highest_NQR_line_MHz": 7.04}, "Te": {"Vzz_1e21_V_per_m2": 33.0, "asymmetry": 0.57}}}, "structure": {"cell": {"a": 5.493, "b": 6.752, "c": 4.123}, "sites": [["Pd", "2a", 0, 0, 0], ["Te", "4g", 0.2103, 0.3727, 0]], "relaxed_in": "r²SCAN+rVV10", "starting_structure": "a calculated one from the Alexandria database"}, "ground_state": {"method": "r²SCAN+rVV10", "program": "our DFT code", "energy_above_hull_meV_per_atom": 62, "magnetic_order": "none"}, "notes_on_the_results": {"notes": ["At Pd, a coarser mesh of k-points changes the gradient by 7%.", "By Löwdin's projections, Pd's d orbitals hold 9.26 electrons, and dxy + dx²−y² − (dxz + dyz)/2 − dz² is −0.01, with z along the axis of Vzz. These counts move charge from anions to cations, so they compare only between sites with like neighbours, and to about 0.03 electron. A positive imbalance makes Vzz more positive, but uneven p orbitals, which aren't counted, often outweigh it.", "At Te, a coarser mesh of k-points may change the gradient by up to a quarter, or by 0.04 × 10²¹ V/m² where it is small.", "The remaining notes are on the crystal's structure and ground state.", "The crystal lies 62 meV per atom above another structure of this formula, a measured one (COD 2004955) in space group P-3m1."]}, "run_times": {"this_property": ["Our DFT code, r²SCAN+rVV10 single point with electric field gradients, 2 runs (6 atoms): 13 s (1,232 k-points) and 17 s (2,574 k-points) on 16 vCPUs (AMD EPYC).", "Our DFT code, r²SCAN+rVV10 single point (6 atoms, 600 k-points): 27 s on 4 vCPUs (AMD EPYC).", "Together these used 9.8 vCPU-minutes."]}}